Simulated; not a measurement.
{"formula": "NaAsSe2", "space_group": "Pbca", "property": "the gap and the moments in a hybrid functional", "method": {"name": "a hybrid functional, starting from the crystal as relaxed in r²SCAN+rVV10", "program": "dft", "settings": {"hybrid": "r2SCAN0"}, "run_in": "r²SCAN0", "as_run": ["The DFT code calculated the crystal as relaxed in r²SCAN+rVV10, with no atom moved, in r²SCAN0, which has 25% exact exchange at every range, with the rest of exchange and correlation from r²SCAN."], "in_general": "Bands and any moments are made self-consistent in the hybrid from the ground state's magnetic order, with atoms held and without spin–orbit coupling. The less a crystal screens, the more exact exchange it needs. In our tests against 125 nonmagnetic solids' measured gaps, HSE06 was mostly nearer where PBE0 gave under 5 eV, which averaged 0.5 too wide. PBE0 was nearer above. Beyond 6.5 eV both fell short. The DFT code gives the levels and the moments, and our own scripts find the band edges among them."}, "notes": ["The DFT code calculated the crystal as relaxed in r²SCAN+rVV10, with no atom moved, in r²SCAN0, which has 25% exact exchange at every range, with the rest of exchange and correlation from r²SCAN."], "values": {"band_gap_by_r²SCAN0_in_eV": 2.42}, "structure": {"cell": {"a": 5.81, "b": 24.042, "c": 11.817}, "sites": [["Na", "8c", 0.2171, 0.2509, 0.1239], ["Na", "8c", 0.2384, 0.4985, 0.6248], ["As", "8c", 0.2083, 0.6089, 0.8548], ["As", "8c", 0.242, 0.142, 0.3547], ["Se", "8c", 0.1643, 0.1253, 0.1518], ["Se", "8c", 0.2168, 0.238, 0.3737], ["Se", "8c", 0.2147, 0.1249, 0.6517], ["Se", "8c", 0.2384, 0.513, 0.8745]], "relaxed_in": "r²SCAN+rVV10", "starting_structure": "a measured one from the Crystallography Open Database"}, "notes_on_the_results": {"notes": ["Band gap (r²SCAN0): 2.42 eV, direct, at Γ. r²SCAN+rVV10's own gap is 1.26 eV, and direct."]}, "run_times": {"this_calculation": ["r²SCAN0 single point with band energies (64 atoms, 4 k-points, bands at 3 k-points): 2.9 min on 32 vCPUs (AMD EPYC)."]}}